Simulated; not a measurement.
{"material": "A free film of antipolar orthorhombic (Pbca) HfO2 with (010) faces, 6 layers of cations thick, at its crystal's own lattice, with 2 × (H2O taken up) on each face of the cell", "series": ["A free film of antipolar orthorhombic (Pbca) HfO2 with (010) faces, 6 layers of cations thick, at its crystal's own lattice, with both faces ended alike. What changes is the ending.", "A free film of a compound in the phase antipolar orthorhombic (Pbca) with (010) faces, 6 layers of cations thick, at its crystal's own lattice, with 2 × (H2O taken up) on each face of the cell. What changes is the compound.", "A free film of antipolar orthorhombic (Pbca) HfO2 with (010) faces, 6 layers of cations thick, at its crystal's own lattice, with n × (H2O taken up) on each face of the cell. What changes is the number n."], "method": "Plane-wave PAW DFT in VASP 6.6.1, with static nuclei and a 600 eV cutoff, on a neutral periodic film of Hf24O52H8 with 14 Å of vacuum and a dipole correction. It was cut from the crystal's r²SCAN+rVV10 structure (indexed on a cell of 9.976, 5.215 and 5.042 Å at 90.0°, 90.0° and 90.0°), with a face of 5.042 × 9.976 Å at 90.0°. Energies are on a 2×1 k-mesh that is shifted off Γ. Levels are on a 2×2 one with Γ, which can miss a band's edge, and so are HSE06's energies, as differences from r²SCAN+rVV10's. One-shot HSE06 is HSE06's energy and levels on r²SCAN+rVV10's orbitals, without self-consistency. There is no vibrational energy, substrate or electrode. The learned potential PET-MAD, with an electrostatic term of ours, relaxed 2266 arrangements of a face on 5 cuts of the crystal, with the inside held, and then 126 whole films. It also relaxed 3 starts made from the forms that like films take at another thickness or strain, in a smaller cell or in a like compound. With steps from PET-MAD, r²SCAN+rVV10 relaxed 4 structures, and this is the lowest that keeps the phase. The others ended +0.00, +0.02 and +0.04 eV from it. No larger cell was searched, and no other phase unless this film or a like one fell into it. Every atom was free, with no symmetry. The other functionals' values are single points on that structure and on its crystal's. By our own marks, a film keeps its phase if at most a twentieth of its middle layers' bonds break, as few are new, and as vectors they lie within 0.35 Å of the crystal's on average. A bond that moves by over 1.2 Å counts as broken.", "known_errors": ["r²SCAN+rVV10's adsorption energies of water, with no vibrations, against 10 heats measured on oxides' powders: 39% off on average (our mark is 25%), and 10 are too large in size; the changes between them are 59% off (mark 50%), and 26 of 33 go the right way. This missed our marks.", "r²SCAN+rVV10's adsorption energies of water and ammonia, with no vibrations, against 6 from thermal desorption off single faces of TiO2 and MgO: 24% off on average (our mark is 25%), and 5 are too large in size; the changes between them are 40% off (mark 50%), and 6 of 6 go the right way. This met our marks.", "r²SCAN+rVV10's surface energies with water, against 7 measured on powders: 62% off on average (our mark is 25%), and 0 are too large in size; the changes between them are 92% off (mark 50%), and 13 of 17 go the right way. This missed our marks.", "The crystals' ionisation energies in HSE06, one-shot or self-consistent, against 9 from photoemission on oxides and GaN: 7% off on average (our mark is 10%), and 3 are too large in size; the changes between them are 71% off (mark 50%), and 24 of 27 go the right way. This missed our marks.", "A search with twice the effort, from another seed, found a lower form, by over 0.02 J/m², in 3 of 34 films with an ending or moved ions that keep their phase. The largest gain was 0.09 J/m², or 8% of their mean surface energy.", "The records give the forms so found, but a film with no such start may have missed as much.", "With hydrogen on the faces, the levels depend on which of several nearly tied arrangements is lowest. In 33 of our first 94 watered films with several forms, those within 0.1 eV of each other differed by over 0.5 eV in the vacuum's step, and by up to 1.9 eV, or 30% of an ionisation energy.", "In PBEsol, Quantum ESPRESSO's energies for each area differ from VASP's by 1.1% on average, in 82 of our bare films.", "On average over the 348 of our bare HfO2 films that had both, one-shot HSE06 differs from self-consistent HSE06 by 0.3% in the energy for each area, +0.05 eV (+0.6%) in the ionisation energy and +0.13 eV (+2.5%) in the gap.", "Another code, our DFT code, with its own PAW files, puts the polar, antipolar and tetragonal crystals' r²SCAN+rVV10 energies over the monoclinic's within 2.1 meV per cation of VASP's, and within 3.5%."], "doubts": ["Some of these results are doubtful; see the notes after them."], "thickness_at_the_crystal's_density_nm": 1.56, "r²SCAN+rVV10_phase": "Of the 84 bonds that its middle has as cut, it has broken 0, and it has made 0 new. As vectors they lie 0.03 Å from the crystal's. The coordination there is 6.9. So it keeps its phase.", "energies": {"about": "The film's energy over that of its crystal and the gases, for the area of its two faces, so it's their mean. The cell takes up 4 H2O, as free molecules at 0 K.", "surface_energy_J_per_m2": {"r²SCAN+rVV10": 0.599, "r²SCAN": 0.443, "PBEsol": 0.41, "LDA": 0.364, "one-shot HSE06": 0.421, "spread_as_percent_of_the_main_value": 39}, "the_compound's_usual_phase": "monoclinic (P2₁/c)", "the_film's_energy_over_that_phase's_crystal_and_the_gases_meV_per_cation": {"r²SCAN+rVV10": 180.7, "r²SCAN": 160.1, "PBEsol": 149.7, "LDA": 124.2, "one-shot HSE06": 167.0}, "its_own_crystal's_part_of_that_meV_per_cation": {"r²SCAN+rVV10": 24.0, "r²SCAN": 44.1, "PBEsol": 42.3, "LDA": 28.9, "one-shot HSE06": 56.9}, "coverage": "3.98 × (H2O taken up) per nm²", "energy_of_the_change_from_the_bare_film_eV": {"for": "each (H2O taken up)", "r²SCAN+rVV10": -2.557, "r²SCAN": -2.368, "PBEsol": -2.201, "LDA": -2.621, "one-shot HSE06": -2.102, "methods_agree_on_the_sign": "yes"}}, "r²SCAN+rVV10_stress": {"about": "The film's stress beyond its crystal's, as the mean of its two faces. It's positive where a face would shrink, and x is along the cell's first axis.", "surface_stress_N_per_m": {"xx": -0.11, "yy": -1.15, "xy": 0.0}}, "levels_eV": {"the_top's_vacuum_over_the_bottom's": {"r²SCAN+rVV10": 0.01, "r²SCAN": 0.01, "PBEsol": 0.01, "LDA": 0.01}, "about_the_edges": "Against the vacuum beside each face. The film's own edges are its last filled and first empty levels, wherever in the film they lie. The crystal's edges are those of the bulk, placed by the mean potential at the middle layers' cations, so they leave out surface states and confinement.", "the_film's_own_edges": {"r²SCAN+rVV10": {"top": {"ionisation_energy": 7.08, "electron_affinity": 2.28}, "bottom": {"ionisation_energy": 7.07, "electron_affinity": 2.28}, "gap": 4.79}, "one-shot HSE06": {"top": {"ionisation_energy": 7.83, "electron_affinity": 1.8}, "bottom": {"ionisation_energy": 7.83, "electron_affinity": 1.79}, "gap": 6.04}}, "the_crystal's_edges": {"r²SCAN+rVV10": {"top": {"ionisation_energy": 7.21, "electron_affinity": 2.29}, "bottom": {"ionisation_energy": 7.21, "electron_affinity": 2.29}, "gap": 4.92}, "one-shot HSE06": {"top": {"ionisation_energy": 7.97, "electron_affinity": 1.79}, "bottom": {"ionisation_energy": 7.97, "electron_affinity": 1.79}, "gap": 6.18}}, "change_in_the_crystal's_ionisation_energy_from_the_bare_film_as_the_faces'_mean": {"r²SCAN+rVV10": -2.08, "one-shot HSE06": -2.08, "methods_agree_on_the_sign": "yes"}}, "r²SCAN+rVV10_structure": {"about": "Coordinations are Hoppe's effective ones, with their weighted bond lengths. An anion's charge is Bader's, with its hydrogens'. A face's anions are those down to 1.2 Å under its outer layer of cations.", "space_group_within_0.05_A": "Pca2_1", "its_cut_leaves_two_like_faces": true, "the_crystal": {"coordination": 6.9, "bond_A": 2.132, "bader_charge_e": 2.66, "anions": ["8 O on 3 cations at 2.10 Å, -1.32 e", "8 O on 4 cations at 2.17 Å, -1.34 e"]}, "layers_of_cations_from_the_top": {"coordination": [6.2, 6.8, 6.9, 6.9, 6.8, 6.2], "bond_A": [2.105, 2.129, 2.132, 2.132, 2.129, 2.105], "bader_charge_e": [2.65, 2.66, 2.66, 2.66, 2.66, 2.65]}, "spacings_between_them_A": [2.57, 2.619, 2.603, 2.619, 2.57], "their_changes_from_the_crystal's_percent": [-1.4, 0.4, -0.2, 0.4, -1.5], "each_face's_anions_and_any_foreign_ones_inside": {"top": ["2 O on 2 cations at 1.98 Å, -1.28 e", "2 O on 3 cations at 2.10 Å, -1.33 e", "4 OH on 2 cations at 2.17 Å, -0.67 e"], "bottom": ["2 O on 2 cations at 1.98 Å, -1.28 e", "2 O on 3 cations at 2.10 Å, -1.33 e", "4 OH on 2 cations at 2.17 Å, -0.67 e"]}, "cell_A": [[5.042, 0.0, 0.0], [0.0, 9.976, 0.0], [0.0, 0.0, 30.3]], "fractional_positions": {"H": "0.1633 0.5863 0.7690; 0.3309 0.0870 0.7688; 0.6724 0.3913 0.7670; 0.8221 0.8904 0.7667; 0.3233 0.8908 0.2330; 0.1732 0.3908 0.2330; 0.8320 0.0864 0.2310; 0.6644 0.5865 0.2310", "O": "0.4641 0.0304 0.7555; 0.0305 0.5300 0.7555; 0.9580 0.9458 0.7533; 0.5368 0.4460 0.7532; 0.9607 0.2453 0.7444; 0.5359 0.7459 0.7444; 0.0742 0.7143 0.6919; 0.4219 0.2144 0.6919; 0.0135 0.9824 0.6721; 0.4821 0.4824 0.6721; 0.5109 0.9724 0.6707; 0.9846 0.4725 0.6706; 0.8983 0.2163 0.6533; 0.5979 0.7161 0.6532; 0.1257 0.7904 0.6069; 0.3701 0.2904 0.6068; 0.5098 0.0225 0.5886; 0.9860 0.5225 0.5886; 0.0094 0.0251 0.5835; 0.4864 0.5251 0.5835; 0.8671 0.2900 0.5650; 0.6288 0.7901 0.5650; 0.3714 0.2099 0.5214; 0.1245 0.7099 0.5214; 0.4962 0.4765 0.5015; 0.9999 0.9765 0.5015; 0.4999 0.9765 0.4984; 0.9962 0.4765 0.4984; 0.8715 0.2099 0.4784; 0.6246 0.7099 0.4784; 0.3672 0.2900 0.4349; 0.1289 0.7900 0.4349; 0.5096 0.0251 0.4164; 0.9866 0.5251 0.4163; 0.0101 0.0224 0.4113; 0.4861 0.5224 0.4113; 0.6259 0.7904 0.3930; 0.8703 0.2904 0.3930; 0.3985 0.2162 0.3466; 0.0978 0.7162 0.3466; 0.4850 0.4723 0.3293; 0.0113 0.9724 0.3293; 0.5139 0.9823 0.3278; 0.9824 0.4823 0.3278; 0.9221 0.2143 0.3080; 0.5743 0.7142 0.3080; 0.4608 0.2454 0.2555; 0.0357 0.7454 0.2555; 0.0377 0.4457 0.2467; 0.4588 0.9457 0.2467; 0.9650 0.0300 0.2444; 0.5314 0.5301 0.2443", "Hf": "0.2776 0.8723 0.7169; 0.2176 0.3722 0.7168; 0.7629 0.1067 0.7115; 0.7326 0.6068 0.7115; 0.2558 0.1144 0.6355; 0.2399 0.6144 0.6355; 0.7610 0.8817 0.6232; 0.7346 0.3816 0.6232; 0.2565 0.8848 0.5489; 0.2394 0.3848 0.5489; 0.7477 0.1147 0.5369; 0.7482 0.6147 0.5369; 0.2483 0.6147 0.4630; 0.2478 0.1147 0.4630; 0.7566 0.8848 0.4510; 0.7395 0.3848 0.4510; 0.2349 0.3816 0.3767; 0.2613 0.8816 0.3767; 0.7401 0.6144 0.3644; 0.7561 0.1144 0.3644; 0.2634 0.1066 0.2884; 0.2330 0.6066 0.2884; 0.7783 0.8720 0.2831; 0.7181 0.3721 0.2831"}}, "notes_on_the_results": {"doubts": ["The bare film that its change counts from is only metastable, 0.07 J/m² over one that has left the phase, in r²SCAN+rVV10."]}, "run_times": ["a crystal's r²SCAN+rVV10 relaxation in VASP, with steps from PET-MAD, 2 runs (12 to 24 atoms): 473 to 482 s each on 16 vCPUs (AMD EPYC).", "a search of the faces with the learned potential PET-MAD, 14 runs (72 to 84 atoms): 266 to 1,153 s each on 16 vCPUs (AMD EPYC, Intel Xeon).", "a film's r²SCAN+rVV10 relaxation in VASP, with steps from PET-MAD, 9 runs (72 to 84 atoms): 601 to 2,362 s each on 16 vCPUs (AMD EPYC, Intel Xeon).", "relaxations with the learned potential PET-MAD, 6 runs (72 to 84 atoms): 33 to 70 s each on 8 vCPUs (AMD EPYC, Intel Xeon).", "a film's single points in VASP, in r²SCAN+rVV10, r²SCAN, PBEsol and the LDA, with Bader's charges by critic2, 2 runs (72 to 84 atoms): 1,761 to 2,144 s each on 16 vCPUs (AMD EPYC).", "a film's one-shot HSE06 single point in VASP, after one in r²SCAN+rVV10, 2 runs (72 to 84 atoms): 1,188 to 1,632 s each on 32 vCPUs (AMD EPYC).", "a crystal's single points in VASP, in r²SCAN+rVV10, r²SCAN, PBEsol and the LDA, with Bader's charges by critic2 (24 atoms): 332 s on 8 vCPUs (AMD EPYC).", "a crystal's one-shot HSE06 single point in VASP, after one in r²SCAN+rVV10, 2 runs (24 atoms): 238 to 367 s each on 16 vCPUs (AMD EPYC).", "a crystal's single points in VASP, in r²SCAN+rVV10, r²SCAN, PBEsol and the LDA, with Bader's charges by critic2, 2 runs (12 to 24 atoms): 176 to 325 s each on 16 vCPUs (AMD EPYC).", "a crystal's one-shot HSE06 single point in VASP, after one in r²SCAN+rVV10 (12 atoms): 135 s on 8 vCPUs (AMD EPYC).", "a molecule's r²SCAN+rVV10 relaxation in VASP, and its single points in the other functionals (3 atoms): 457 s on 16 vCPUs (AMD EPYC)."]}